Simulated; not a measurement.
{"material": "amorphous Ga₁₇Se₈₃", "family": "infrared chalcogenide glasses", "design": {"base": "Se", "second": "Ga", "second_percent": 17, "third": null, "third_percent": 0, "fourth": null, "fourth_percent": 0}, "nominal_atomic_percent": {"Ga": 17.0, "Se": 83.0}, "method": "One cell of this glass. A learned potential (a NEP) made a melt of about 100 atoms at 1400 K. The DFT code then cooled it on r²SCAN+rVV10's own forces, from 1200 to 300 K at 14 K/ps under 0.3 GPa, at Γ, with large-core PAW datasets, a cutoff of 300 eV, a smearing of 0.15 eV, steps of 10 fs and a loose convergence of the electrons. It then relaxed the atoms and the volume at 0 K, with its usual datasets. One cell's values scatter about the glass's. The load was chosen to bring six trial glasses near their measured densities when a learned potential cooled them. So fast a quench leaves more disorder than a real glass has, and the composition may really crystallise or unmix. The DFT code calculated the cells in r²SCAN+rVV10 at Γ, without spin. A cell counts as relaxed if no force is over 0.15 eV/Å. A learned potential proposes how the ions follow a strain or a field, and directions in which it slides are pinned. That can leave one cell's modulus a fifth too high. The moduli are Voigt's averages, an upper bound. Neighbours are counted within 0.4 Å of the sum of their covalent radii but not across four-membered rings, and their means are over the atoms. The mean bond length averages each kind of bond's median. The formation energy is from the elements' crystals, in the same build and at the same cutoff but on their own k-meshes, with no correction. The electrons' responses are plain r²SCAN's. ε∞ and the Born charges are by perturbation theory, on a shifted 2×2×2 mesh. The spectrum is the DFT code's, of independent electrons on a 2×2×2 mesh, with the empty bands raised by HSE06's shift. Tauc's line is fitted where α is 100,000 to 400,000 per cm. The index is at 1550 nm, from that spectrum alone. The index leaves out the defects' absorption, below the Tauc gap or under 0.25 eV in r²SCAN. From that cut up to the foot of the range of Tauc's fit, or to 0.2 eV above the cut if that is higher, ε₂ is capped by a curve of Tauc's form, (1 − cut/E)², which is scaled to meet the spectrum there, so that ε₂ falls to zero with no step. That shape is a choice. The cut, and the share of ε₂ that the cap keeps, are the whole glass's. A nearly gapless cell's index can be a fifth from the others'. In plain r²SCAN this cell's gap is 1.05 eV at Γ, but 0.87 eV on the spectrum's mesh, so a gap at Γ overstates its band gap.", "check_against_measurements": "None of these values has been checked against measurements.", "atoms_in_the_cell": {"Ga": 16, "Se": 81}, "density_g_per_cm3": 4.466, "youngs_modulus_gpa": null, "mean_coordination": 2.515, "mean_bond_length_angstrom": 2.39, "formation_energy_ev_per_atom": -0.187, "static_dielectric_constant": 11.212, "refractive_index": 2.705, "tauc_gap_ev": 1.401, "bulk_modulus_gpa": null, "shear_modulus_gpa": null, "electronic_dielectric_constant": 7.422, "hse06_gap_between_levels_at_gamma_ev": 1.584, "failures": [], "structure_relaxed_by_dft": {"cubic_cell_side_angstrom": 14.084, "positions_angstrom": {"Ga": [[9.994, 6.181, 0.142], [5.024, 11.032, 12.704], [6.328, 10.959, 9.403], [0.827, 0.23, 6.564], [13.312, 6.732, 5.405], [11.031, 4.243, 2.593], [6.628, 3.256, 13.15], [11.899, 1.228, 4.174], [10.399, 8.36, 3.873], [7.104, 9.988, 2.686], [3.42, 12.22, 7.461], [7.073, 9.819, 6.243], [2.382, 9.631, 12.802], [11.928, 12.502, 5.699], [5.781, 2.189, 10.251], [12.392, 11.561, 2.715]], "Se": [[7.401, 12.207, 3.51], [13.877, 11.29, 4.752], [9.588, 11.613, 0.355], [2.71, 2.961, 11.808], [12.47, 2.877, 10.062], [6.489, 1.453, 4.814], [6.768, 0.937, 8.439], [8.038, 9.838, 0.508], [11.518, 12.673, 10.231], [6.054, 5.597, 1.911], [10.8, 13.16, 3.607], [3.541, 1.209, 2.578], [6.147, 7.027, 7.89], [8.183, 0.497, 12.408], [13.351, 4.996, 10.534], [0.594, 9.655, 9.711], [4.781, 7.135, 3.18], [4.524, 8.515, 13.394], [5.834, 0.956, 12.533], [4.039, 10.068, 8.691], [6.926, 4.128, 10.991], [1.331, 7.398, 6.348], [11.324, 10.43, 10.954], [10.118, 3.007, 10.411], [2.83, 6.458, 10.933], [13.242, 5.159, 12.912], [0.511, 3.46, 5.08], [1.968, 6.876, 2.838], [12.5, 0.606, 6.507], [2.647, 4.314, 0.727], [11.468, 8.156, 5.946], [13.427, 12.391, 0.684], [1.35, 13.081, 4.464], [2.96, 3.473, 2.842], [4.748, 5.142, 7.833], [12.45, 9.242, 9.273], [1.327, 12.812, 8.336], [3.793, 12.191, 5.105], [7.905, 6.596, 13.147], [9.214, 13.067, 7.194], [4.776, 7.698, 11.137], [9.284, 3.1, 8.276], [12.746, 1.431, 12.766], [6.874, 3.738, 5.12], [13.559, 6.876, 2.876], [0.367, 0.111, 11.897], [9.411, 13.336, 9.588], [12.001, 7.112, 13.316], [3.467, 2.321, 9.691], [2.309, 0.923, 12.928], [5.307, 13.153, 8.857], [1.055, 8.005, 11.435], [9.066, 5.541, 7.961], [13.594, 1.613, 2.485], [1.826, 2.371, 6.727], [5.877, 1.291, 2.542], [4.813, 8.718, 6.776], [10.266, 3.672, 0.178], [2.499, 12.344, 0.889], [8.537, 7.695, 11.161], [10.097, 2.737, 4.113], [6.39, 12.08, 5.611], [10.064, 6.469, 9.832], [1.407, 10.217, 0.834], [4.737, 4.604, 5.555], [11.451, 9.504, 2.089], [12.242, 0.407, 0.876], [8.071, 3.125, 1.0], [2.031, 8.571, 4.452], [8.637, 13.744, 0.476], [3.044, 11.421, 11.384], [13.405, 4.508, 2.348], [4.855, 5.017, 14.013], [10.462, 11.109, 6.861], [4.831, 12.046, 0.803], [4.795, 9.353, 2.283], [9.702, 6.279, 2.597], [7.07, 10.998, 11.61], [12.8, 4.533, 6.206], [7.925, 8.484, 4.44], [8.01, 9.659, 8.374]]}}, "notes_on_the_results": {"why_null": "Values of youngs_modulus_gpa, bulk_modulus_gpa and shear_modulus_gpa that aren't known to be sound are left out."}, "run_times": ["melt and quench on a learned NEP in LAMMPS, and an anneal on PET-MAD-S 1.6, of which only 4 hot melts are used here, 6 runs (97 to 104 atoms): 668 to 908 s each on 4 vCPUs (AMD EPYC, Intel Xeon).", "r²SCAN+rVV10 dynamics in the DFT code, for one of a quench's four stages, 16 runs (97 to 104 atoms): 187 to 260 s each on one H100.", "r²SCAN+rVV10 relaxation, 4 runs (97 to 104 atoms): 235 to 684 s each on 8 vCPUs (Intel Xeon).", "r²SCAN optical spectrum and HSE06 levels in the DFT code, 4 runs (97 to 104 atoms): 341 to 524 s each on 16 vCPUs (Intel Xeon).", "r²SCAN+rVV10 elastic constants in the DFT code, with the ions' moves proposed by the learned potential PET-MAD-S 1.6, 4 runs (97 to 104 atoms): 179 to 290 s each on 16 vCPUs (AMD EPYC).", "r²SCAN response to a field in the DFT code, 3 runs (97 to 103 atoms): 21 to 23 s each on one H100.", "r²SCAN+rVV10 force constants in the DFT code, along moves proposed by the learned potential PET-MAD-S 1.6, 3 runs (97 to 103 atoms): 133 to 192 s each on 16 vCPUs (AMD EPYC)."]}